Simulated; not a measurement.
{"formula": "Sr2PdCuGa4", "space_group": "Amm2", "property": "optical response and colour of a metal", "method": {"name": "r²SCAN", "program": "dft", "known_error": "In our tests on 21 metals, its reflectance near 633 nm missed the measured one by 4 percentage points in the median, but by 19 to 28 in copper, TiN and AuAl₂, and in an earlier test by 38 in VN."}, "notes": ["The spectrum is that of independent particles, without local fields or spin–orbit coupling. The free electrons' damping isn't calculated, but taken as 0.1 eV. The transitions between bands are smeared by 0.1 eV, and their lifetimes, which would smooth peaks and dips, are left out.", "A reflectance is a flat surface's at normal incidence, and the colour is that of its mirror reflection in daylight. They and ε are means over polarisations. The film is free-standing and has that mean ε, and the sunlight is AM1.5G. The sphere is far smaller than the wavelength, and a value for a range is a mean over photon energy. The dip is the lowest clear local minimum from 390 to 750 nm, and its place is only rough.", "The lowest plasmon is taken as the first energy at which ε₁ rises through zero with an ε₂ under 2, or under 5 if that zero is sharp. The strongest peak of energy loss can lie far higher. Over 8 eV ε₁ often grazes zero, so the plasmon can be many eV wide, and another zero could have counted. Its energy hasn't been tested against measurement."], "values": {"unscreened_plasma_energy_of_free_electrons_eV": 4.42, "least_unscreened_plasma_energy_over_polarisations_eV": 3.72, "polarisation_of_plasmon_and_onset": "along b", "lowest_plasmon_eV": 12.27, "interband_onset_eV": null, "reflectance_percent": {"450 nm": 47, "550 nm": 46, "633 nm": 55, "650 nm": 57}, "permittivity_at_633_nm": {"ε1": -4.5, "ε2": 11}, "dip_in_reflectance": {"wavelength_nm": 510, "reflectance_percent": 43}, "interband_ε2": {"0.5 eV": 66, "0.75 eV": 41, "1 eV": 30, "1.25 eV": 23, "1.5 eV": 19, "2 eV": 11, "3 eV": 12, "5 eV": 4.4}, "plasmonic_quality_−ε1/ε2_at_633_nm": 0.42, "colour_CIELAB": {"L*": 74, "a*": 7, "b*": 0, "C*": 7}, "sunlight_absorbed_by_an_opaque_piece_percent": 40, "daylight_through_a_10_nm_film_percent": 38, "width_of_hyperbolic_range_eV": 0.0, "absorption_of_a_small_sphere_in_water_um2_per_um3": {"400 to 700 nm": 22, "700 to 1350 nm": 5.9}, "mean_interband_ε2_from_800_to_2500_nm": 32}, "structure": {"cell": {"a": 7.211, "b": 4.151, "c": 11.405}, "sites": [["Sr", "2a", 0, 0, 0], ["Sr", "2b", 0.5, 0, 0.1018], ["Pd", "2a", 0, 0, 0.2744], ["Cu", "2b", 0.5, 0, 0.8263], ["Ga", "4c", 0.1965, 0, 0.7242], ["Ga", "4c", 0.317, 0, 0.3811]], "relaxed_in": "r²SCAN", "starting_structure": "a calculated one from the Open Quantum Materials Database"}, "ground_state": {"method": "r²SCAN", "program": "dft", "energy_above_hull_meV_per_atom": 42, "magnetic_order": "none"}, "notes_on_the_results": {"notes": ["The free electrons' plasma energy is 4.42 eV (4.5 along a, 5.0 along b and 3.7 along c). The plasmon is given for light polarised along b, where the crystal conducts best. That polarisation's ε₁ first rises through zero at 2.35 eV, but with an ε₂ of 11 that is too damped to count as a plasmon. The lowest zero that is sharp, or has little loss, is the plasmon at 12.27 eV.", "Up to 8 eV, the mean ε₂ of the transitions between bands has a local peak of 13 at 2.8 eV. For light polarised along b, the ε₂ of the transitions between bands is already over 1 at 0.3 eV, the lowest energy that is looked at, so no onset is given. A clear window, in which it stays under 1 just above the plasmon, is looked for only where the plasmon lies under 5 eV.", "At 633 nm, depending on the polarisation, it reflects 57% along a, 52% along b and 54% along c, a contrast of 5 points.", "The absorption of a small sphere of it in water has no strong, clear peak between 0.5 and 5 eV, but rises to 109 μm² per μm³ by 5 eV. The sphere's plasmon needs ε₁ near −3.5 and a small ε₂.", "From 2.24 eV to 2.72 eV, ε₁ is negative for one polarisation and positive for another, and that is the widest of several such stretches. But to count as hyperbolic it has to be larger in size than ε₂ in both, and no such range is 0.05 eV wide. Within that stretch it comes nearest at 2.41 eV, where ε is 2.5 + 11i along a, 0.57 + 12i along b and −2.0 + 8.7i along c."]}, "run_times": {"this_property": ["r²SCAN single point with independent-particle optics (8 atoms, 384 k-points, 121 bands, k·p interpolation between the k-points): 3.3 min on 4 vCPUs (AMD EPYC)."]}}